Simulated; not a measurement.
{"formula": "ScHCl", "space_group": "R-3m", "property": "surface energy and work function", "of": {"face": "(0 0 0 1)", "termination": "Cl, with Sc at 1.61 Å beneath it as cut"}, "method": {"name": "r²SCAN+rVV10 on a slab", "program": "dft", "known_error": "In our r²SCAN tests, work functions were 0.2 eV too low on average and up to 0.7 (37 faces of 16 crystals), and five elements' mean surface energies within 21% of measurement; compounds' are untested."}, "notes": ["The surface stress is rough: in our test on one face of a metal, it went from 0.8 to 1.9 N/m with the mesh and the thickness.", "Layers, chains or molecules can stay where the learned potential left them, with forces under the limit, so the outer atoms' moves are unsure.", "The cut breaks no bond between nearest neighbours.", "The slab is bare and stoichiometric. A learned potential (PET-OMat) chose its cut and starting positions, from which r²SCAN+rVV10 relaxed it. A reconstruction may have been missed, and no other thickness was tried."], "values": {"surface_energy_J_per_m2": 0.13, "cleavage_energy_meV_per_A2": 15.8, "work_function_eV": 3.77, "tensile_surface_stress_averaged_over_directions_N_per_m": 0.0, "outer_atoms_move_out_from_slab_middle_A": {"Cl": 0.0}}, "structure": {"cell": {"a": 3.474, "c": 26.338}, "sites": [["Sc", "6c", 0, 0, 0.119], ["H", "6c", 0, 0, 0.195], ["Cl", "6c", 0, 0, 0.3912]], "relaxed_in": "r²SCAN+rVV10", "starting_structure": "a calculated one from the Materials Project", "slab": {"atoms": 12, "thickness_A": 17.6, "surface_cell": {"a": 3.47, "b": 3.47, "gamma": 120.0}}}, "ground_state": {"method": "r²SCAN+rVV10", "program": "dft", "energy_above_hull_meV_per_atom": 0, "magnetic_order": "none"}, "run_times": {"this_property": ["The learned potential PET-OMat, first guess at the structure, which DFT may not use (6 atoms): 17 s on 4 vCPUs (Intel Xeon).", "The learned potential PET-OMat, screening and relaxations of candidate slabs (at most 112 atoms, 13 faces): 1.7 min on 16 vCPUs (Intel Xeon).", "r²SCAN+rVV10 relaxation in a fixed cell (12 atoms, 121 k-points, cell with vacuum, 2 steps): 5 s on 16 vCPUs (Intel Xeon).", "r²SCAN+rVV10 single point, 2 runs: 5 s (12 atoms, 256 k-points, cell with vacuum) and 7 s (6 atoms, 2,048 k-points) on 16 vCPUs (Intel Xeon).", "Together these used 33 vCPU-minutes."]}}